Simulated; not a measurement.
{"step": "Ir(cod)(Cp)* + O* → Ir(Cp)* + cyclo[CH(O)CH2CH2CHCHCH2CH2CH]*", "abbreviations": {"cod": "1,5-cyclooctadiene, C8H12", "Cp": "cyclopentadienyl, C5H5"}, "face": "Ir(211)", "about": "Part of a network of reactions for the thermal atomic layer deposition of Ir on itself. The slab was cut from the crystal at rev-vdW-DF2's lattice (a = 3.859 Å), and is 8.5 Å thick, with its lowest 50% of atoms held. It has (111) terraces three atoms wide, between (100) steps. In rev-vdW-DF2's tests of this slab with Cl, CO and an adatom, a finer k-mesh than the energies' moved an energy of adsorption by up to 0.008 eV (0.4%), a wider cell (where the site was the same) by 0.009 eV (0.5%), and more held layers by 0.02 eV (1.2%), where the percentages are of those energies' mean size.", "method": "Plane-wave PAW DFT in our DFT code. rev-vdW-DF2 made the structures and vibrations, from starts that learned potentials proposed, and r²SCAN+rVV10, optB88-vdW and RPBE are single points on those structures. optB88-vdW is close kin to rev-vdW-DF2, so their agreement shows little, and RPBE has no dispersion, so it binds large fragments too weakly. A star marks what is adsorbed. Each fragment is alone in its cell on a clean face, where a film that grows is crowded and rough. Energies are electronic, with no zero-point energy unless they say so. The slab is Ir120, with its lowest 60 atoms held, in a cell of 1.82 nm² by 30 Å, with a dipole correction. Its k-mesh is 2×2 shifted for structures and 2×2 shifted for energies, which are extrapolated from a Gaussian smearing of 0.2 eV. Each energy had a search for lower electronic states. rev-vdW-DF2's also tested for a magnet, and the other methods have spin only where it found one. Wavenumbers are with the slab held still, so by the reduced mass the stretch of a bond to one of its atoms is too low, by up to about half where that atom is much the lighter. Reactants and products are each at their lowest found, and apart, from runs that aren't among those timed here. For a metal complex that any cycle doses, a whole silane, H2, O2, O3 and N2O, that is only among the forms in which it lands from the gas. Atoms count as bonded within 1.22 times the sum of their covalent radii plus 0.1 Å, and hollows of different stacking aren't told apart.", "search": "The learned potential PET-MAD began 32 scans, and refined the lowest. Another learned potential climbed from 32 copies of the lowest tops. A second search began from a low pose of Ir(cod)(Cp)* that DFT had relaxed. DFT tried 2 of the lowest paths, and a lower one may exist. Moves between sites and conformers are taken to be faster than the step. One calculator jumped between all these structures, which is the likely cause of any warning on its trajectory's energy.", "known_errors": ["Against 15 barriers of small molecules on Ru, Rh, Ir and NiAl, derived from measurements (three are those of functionals that match molecular beams, one of them RPBE), the mean absolute error was 0.41 eV (46% of the mean size) in rev-vdW-DF2, 0.50 (55%) in r²SCAN+rVV10, 0.35 (39%) in optB88-vdW and 0.16 (18%) in RPBE. On average rev-vdW-DF2 put the 7 from the gas 0.56 eV (77%) too low, the 5 splittings on the surface 0.29 eV (31%) too low and the 3 recombinations 0.28 eV (22%) too high. In rev-vdW-DF2, 29 differences between them of over 0.2 eV (0.87 on average) were 58% off, and 86% had the right sign. So rev-vdW-DF2 missed our pass mark (0.2 eV and 25%, with differences under 50% off and 85% right in sign). RPBE met it. Trends between faces are barely tested. No measured case had a halogen, a precursor or a large ligand, or was on Mo or a silicide.", "In all 26 whole reactions that were checked against tabulated enthalpies (of metal halides, carbonyls and RuO₄), all four methods put the way from the gaseous precursor to the film too far uphill, by a mean 1.6 to 1.9 eV a molecule (47% to 57% of the mean size). Their spread doesn't show this error, and how it's shared among the steps is unknown.", "A random 162 steps were searched again on PET-MAD alone, about three times as hard and from another seed. In rev-vdW-DF2 its top was over 0.1 eV lower (about 14% of a typical barrier) in 24, and that much higher in 11. Only 10 of the lower ones were converged saddles that lead to the products, and those were at most 0.5 eV lower.", "As a test of the program alone, VASP made r²SCAN+rVV10 single points on the same structures for 1099 steps of smaller fragments without spin. Its barriers differed from our DFT code's by a mean 0.004 eV (0.6% of their mean size), and by at most 0.03."], "outcome": "The top is a saddle that was converged on DFT's forces, with a negative curvature along its mode. DFT relaxations from its two sides gave the structures before and after it. Those could stop at 0.05 eV/Å, so either may be a shelf and no true minimum. It's the highest point of a path of several stages, not all of which DFT followed.", "reaction_energy_eV": {"rev-vdW-DF2": -0.56, "r²SCAN+rVV10": -0.53, "optB88-vdW": -0.62, "RPBE": -1.18, "range": "0.65 eV, 90% of their mean size (0.09 eV without RPBE)", "signs": "agree"}, "in_rev-vdW-DF2": {"apart": {"Ir(cod)(Cp)*": "Ir to 5 Ir; C to 1 Ir (×5)", "O*": "O to 2 Ir", "Ir(Cp)*": "Ir to 5 Ir; C to 1 Ir (×3)", "cyclo[CH(O)CH2CH2CHCHCH2CH2CH]*": "O to 1 Ir; C to 1 Ir (×3)"}, "along_the_path": {"before": {"eV_against_the_top_on_the_structures_mesh": -1.14, "parting_Ir1–C12_Å": 2.2, "forming_C14–O32_Å": 2.9, "bonded": "Ir to 3 Ir; C to 2 Ir; H to 1 Ir; C to 1 Ir (×2); O to 2 Ir"}, "top": {"eV_against_the_top_on_the_structures_mesh": 0.0, "parting_Ir1–C12_Å": 2.16, "forming_C14–O32_Å": 2.16, "bonded": "Ir to 3 Ir; C to 1 Ir (×3); H to 1 Ir; O to 2 Ir"}, "after": {"eV_against_the_top_on_the_structures_mesh": -0.96, "parting_Ir1–C12_Å": 2.11, "forming_C14–O32_Å": 1.43, "bonded": "Ir to 3 Ir; C to 1 Ir (×3); H to 1 Ir; O to 1 Ir"}}, "at_the_top": {"bonds_to_the_slab_Å": {"Ir1–Ir(s)": [2.56, 2.56, 2.81], "C2–Ir(s)": [2.11], "H3–Ir(s)": [1.89], "C24–Ir(s)": [2.16], "C26–Ir(s)": [2.23], "O32–Ir(s)": [1.94, 2.07]}, "own_bonds_Å": {"C2–H3": 1.2, "Ir1–C4": 2.16, "C2–C4": 1.5, "C4–C6": 1.52, "C6–C9": 1.54, "Ir1–C12": 2.16, "C9–C12": 1.56, "C12–C14": 1.46, "C14–C16": 1.48, "C2–C19": 1.53, "C16–C19": 1.54, "Ir1–C22": 2.23, "C22–C24": 1.51, "C24–C26": 1.52, "Ir1–C28": 2.16, "C26–C28": 1.48, "Ir1–C30": 2.16, "C22–C30": 1.44, "C28–C30": 1.44}, "bader_charge_e": -0.47, "bader_charges_e": {"Ir1": 0.41, "C2": -0.14, "C4": -0.07, "C6": 0.05, "C9": 0.04, "C12": -0.07, "C14": 0.07, "C16": 0.0, "C19": 0.04, "C22": -0.08, "C24": -0.08, "C26": -0.1, "C28": -0.09, "C30": -0.1, "O32": -0.76}, "work_function_eV": {"clean": 5.53, "with_it": 4.42}, "d_band_centre_of_the_bonded_atoms_when_clean_eV": -2.09, "largest_move_of_a_slab_atom_Å": 0.23, "wavenumbers_cm-1": "231i 65 76 92 136 143 147 151 169 192 201 230 246 264 285 304 311 317 369 374 418 437 459 492 522 564 569 579 654 675 733 735 759 777 790 804 806 829 867 874 884 902 916 920 925 937 968 972 984 1000 1009 1025 1031 1044 1061 1100 1125 1135 1158 1168 1189 1191 1201 1235 1252 1255 1261 1286 1296 1308 1317 1322 1340 1345 1347 1385 1421 1432 1450 1870 2688 2774 2889 2890 2897 2910 2938 2950 2953 2969 2975 2987 3046 3081 3089 3121", "structure_Å": "Ir1 0.00 0.00 1.94; C2 0.90 2.68 1.90; H3 0.49 3.81 1.82; C4 -0.06 1.98 2.82; H5 -1.08 2.36 2.67; C6 0.30 1.84 4.29; H7 -0.61 1.50 4.82; H8 0.55 2.83 4.72; C9 1.44 0.83 4.52; H10 2.37 1.35 4.80; H11 1.20 0.17 5.36; C12 1.69 -0.09 3.28; H13 1.76 -1.14 3.60; C14 2.92 0.28 2.58; H15 3.76 -0.41 2.67; C16 3.31 1.66 2.23; H17 3.68 1.62 1.18; H18 4.24 1.89 2.79; C19 2.35 2.85 2.36; H20 2.34 3.21 3.41; H21 2.80 3.66 1.76; C22 -0.58 -2.08 2.53; H23 0.19 -2.77 2.87; C24 -1.51 -2.41 1.39; H25 -2.14 -3.31 1.59; C26 -2.30 -1.12 1.27; H27 -3.37 -1.20 0.99; C28 -2.06 -0.35 2.51; H29 -2.68 0.50 2.81; C30 -1.19 -1.09 3.38; H31 -1.02 -0.93 4.45; O32 2.99 -0.86 0.74; Ir(s) -1.33 -0.23 -0.52; Ir(s) 0.62 1.64 0.08; Ir(s) 1.22 -1.12 -0.01; Ir(s) 0.08 4.27 0.03; Ir(s) -0.70 -2.85 -0.57; Ir(s) 3.50 -0.62 -1.25"}}, "notes": ["Whatever has over nine atoms other than H is in a wider cell than the rest. Each energy is taken against its own cell's clean slab."], "doubts": ["Some of these results are doubtful; see the notes after them."], "notes_on_the_results": {"doubts": ["Ir(cod)(Cp)* has a ring that lies on the slab, and holds its Ir by only one carbon, so it's well on the way to splitting."]}, "run_times": ["a search for a fragment's poses with the learned potential PET-MAD (151 atoms): 768 s on 16 vCPUs (AMD EPYC).", "a search for a step's saddles with the learned potential PET-MAD, 2 runs (152 atoms): 3,349 to 5,378 s each on 16 vCPUs (Intel Xeon).", "rev-vdW-DF2 search for a saddle and its ends in our DFT code, with the learned potential PET-MAD choosing the steps, 2 runs (152 atoms): 1,952 to 9,612 s each on 16 vCPUs (AMD EPYC).", "rev-vdW-DF2 relaxation of a slab in our DFT code (120 atoms): 117 s on 16 vCPUs (AMD EPYC).", "rev-vdW-DF2 single point on a slab in our DFT code, with a search for lower electronic states, 3 runs (120 to 152 atoms): 68 to 704 s each on 16 vCPUs (AMD EPYC, Intel Xeon).", "r²SCAN+rVV10 single point on a slab in our DFT code, with a search for lower electronic states, 2 runs (120 to 152 atoms): 256 to 395 s each on 16 vCPUs (AMD EPYC).", "optB88-vdW single point on a slab in our DFT code, with a search for lower electronic states, 2 runs (120 to 152 atoms): 85 to 133 s each on 16 vCPUs (AMD EPYC).", "RPBE single point on a slab in our DFT code, with a search for lower electronic states, 2 runs (120 to 152 atoms): 68 to 303 s each on 16 vCPUs (AMD EPYC, Intel Xeon).", "searches for saddles and their ends with a learned potential, and not DFT (152 atoms): 35 s on one shared H100.", "rev-vdW-DF2 force constants of an adsorbate by finite differences in our DFT code, 6 runs (152 atoms): 1,391 to 4,337 s each on 16 vCPUs (AMD EPYC, Intel Xeon)."]}